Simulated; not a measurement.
{"formula": "Ti2AlC", "space_group": "R-3m", "property": "relaxed structure and formation energy", "method": {"name": "r²SCAN", "program": "dft", "known_error": "On alloys and other crystals with few anions or none in our tests, it missed measured formation enthalpies by 0.05 eV per atom and volumes by 1.5% on average. Its competing phases and elements may have used any of our builds. Put on one zero, their energies agreed within 0.13 meV per atom in nine of ten, but about one magnetic run in fifty ended in another state."}, "notes": ["A learned potential took the relaxation's first steps, and DFT finished it. No distortion of lower symmetry was looked for, except any that an order of spins or orbitals brings, so the crystal may be unstable against one.", "The hull is built from a list of measured and predicted phases of these elements, in the same method. Most of those were relaxed by a learned potential and then loosely by DFT, which in a few left the potential's cell as it was.", "In our tests the cohesive energies of 22 transition metals missed by 0.4 eV per atom on average, and a compound carries its elements' errors in proportion.", "The states at the Fermi level are averaged over about 0.1 eV.", "The formation energy is relative to ω-Ti (lower in r²SCAN than its usual form), fcc Al and graphite."], "structure": {"cell": {"a": 3.056, "c": 20.656}, "sites": [["Ti", "6c", 0, 0, 0.2221], ["Al", "3a", 0, 0, 0], ["C", "3b", 0, 0, 0.5]], "relaxed_in": "r²SCAN", "before_relaxation": {"source": "a calculated one from the Alexandria database", "space_group": "R-3m", "cell": {"a": 3.07, "c": 20.695}, "sites": [["Ti", "6c", 0, 0, 0.2221], ["Al", "3a", 0, 0, 0], ["C", "3b", 0, 0, 0.5]]}}, "values": {"formation_energy_eV_per_atom": -0.744, "energy_above_hull_meV_per_atom": 47, "cohesive_energy_eV_per_atom": 5.89, "band_gap_eV": 0.0, "states_at_fermi_level_per_eV_per_atom": 0.31, "unenhanced_sommerfeld_coefficient_mJ_per_K2_per_mol_of_atoms": 0.72, "density_g_per_cm3": 4.02, "volume_Å3_per_atom": 13.92, "magnetic_order": "none", "dimensions_of_bonding": 3, "is_polar": false, "nearest_neighbours_Å": {"Ti–C": 2.1, "Ti–Al": 2.9}, "neighbours": {"Ti": "3 C at 2.10 Å, 9 Ti (3 at 2.89 and 6 at 3.06 Å) and 3 Al at 2.90 Å", "Al": "6 Ti at 2.90 Å and 6 Al at 3.06 Å [cuboctahedron]", "C": "6 Ti at 2.10 Å [CTi₆ octahedron, angles 87 to 93°]"}, "lowest_mixture_of_other_formulas": [{"formula": "Ti5Al2C3", "space_group": "R-3m", "share_of_atoms": 0.833, "formation_energy_eV_per_atom": -0.846, "structure_is_from": "the Materials Project"}, {"formula": "TiAl", "space_group": "P4/mmm", "share_of_atoms": 0.167, "formation_energy_eV_per_atom": -0.444, "structure_is_from": "the Materials Project"}], "energy_above_that_mixture_meV_per_atom": 34}, "measured": ["Measured on Ti2AlC (MAX phase, P63/mmc): Sommerfeld coefficient 1.15 mJ/(K²·mol of atoms) (low-temperature heat capacity).", "Measured on Ti2AlC (MAX phase, P63/mmc): band gap 0 eV (a metal, no gap).", "Measured on Ti2AlC (211 MAX phase, P63/mmc): density 4.1 g/cm³."], "notes_on_the_results": {"notes": ["Through its 3 C, Ti shares edges with 3 Ti, and corners with 9 Ti (Ti–C–Ti 93 to 180°). That count leaves out Al.", "The crystal lies 47 meV per atom above another structure of this formula, one from the Materials Project in space group P6_3/mmc. That structure has a formation energy of −0.792 eV per atom and 13.9 Å³ per atom, and is listed with 8 atoms in its primitive cell. On its own mesh of k-points, that structure's gap is zero in r²SCAN. The Materials Project or the COD lists a sample in that space group.", "No lower state came from starting with parallel spins."]}, "run_times": {"relaxation_and_ground_state": ["The learned potential PET-MAD, first guess at the structure, which DFT may not use (4 atoms): 11 s on 4 vCPUs (Intel Xeon).", "r²SCAN single point, 4 runs (4 atoms): from 4 s (722 k-points, light settings) to 6 s (722 k-points, spin-polarised, light settings) on 4 vCPUs (AMD EPYC), summing to 21 s.", "r²SCAN relaxation (4 atoms, 722 k-points, 6 steps): 9 s on 4 vCPUs (AMD EPYC).", "r²SCAN relaxation (4 atoms, 4,624 k-points, 4 steps): 8 s on 16 vCPUs (AMD EPYC).", "r²SCAN single point with band energies (4 atoms, 1,024 k-points, bands at 438 k-points): 13 s on 4 vCPUs (Intel Xeon).", "Together these used 5.7 vCPU-minutes."]}}